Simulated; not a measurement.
{"formula": "Hf3TiO8", "space_group": "I-42m", "property": "point defect", "of": {"defect": "Nb on Ti's site"}, "method": {"name": "r²SCAN supercell at one k-point, searched from several starting structures in PBEsol, corrected for its size, and set against HSE06's band edges", "program": "VASP 6.6.1, with our DFT code for the band edges and the permittivity, and pydefect 0.10.1 for the correction", "known_error": "Twenty donors' levels were 0.15 eV from measured ones on average, but the seven deeper than 0.1 eV were 0.4 off and the worst 1.4; formation energies were 0.5 eV off for Schottky and Frenkel pairs, nearly all in halides, and a like calculation of neutral oxygen vacancies was 0.8 eV off."}, "notes": ["Charges from +1 to −1 were calculated, in a supercell of 60 atoms whose images lie 9.5 Å apart. There, at one mean-value k-point, away from Γ, VASP relaxed seven defect structures with PBEsol, and then, with r²SCAN, the best at each charge that the defect held. A relaxation stops, often at its first step in the second functional, once it is predicted to gain under 4 meV more in the first or 8 meV in the second, and that gain is counted. One that runs out of steps may have up to 50 meV left. The size correction (after Kumagai and Oba) uses a static permittivity of 17 to 56 by axis.", "Where Nb has a partly filled d or f shell, its levels are less sure, since r²SCAN misplaces such a shell.", "Only the nearest neighbours are listed, so longer bonds may be left out.", "The remaining notes are on the crystal's structure and ground state.", "In a wide-gap oxide of Ti, V, Nb, Ta, Mo or W, the gap in r²SCAN is typically 0 to 15% below the measured edge of absorption, by our tests."], "caution": "Some of these results are doubtful; see the notes after them.", "values": {"stable_charges": null, "transition_levels": null}, "structure": {"cell": {"a": 5.012, "c": 10.408}, "sites": [["Hf", "2a", 0, 0, 0], ["Hf", "4d", 0, 0.5, 0.25], ["Ti", "2b", 0, 0, 0.5], ["O", "8i", 0.208, 0.208, 0.1572], ["O", "8i", 0.2238, 0.2238, 0.4084]], "relaxed_in": "r²SCAN", "starting_structure": "an ordered model of a disordered alloy, made by putting other elements into a structure from the Materials Project or the Crystallography Open Database and relaxing it with the learned potential PET-OMat"}, "ground_state": {"method": "r²SCAN", "program": "our DFT code", "energy_above_hull_meV_per_atom": 35, "magnetic_order": "none"}, "notes_on_the_results": {"notes": ["The band edges are HSE06's, by our DFT code, 5.2 eV apart. Aligned by the mean electrostatic potential, HSE06's valence-band top lies 0.67 eV below r²SCAN's, and its conduction-band bottom 0.64 eV above r²SCAN's, whose gap is 3.84 eV with the supercell's settings. These values leave out spin–orbit coupling, which hardly changes the ground state's gap. Unless it is said below, a deep level stays put while those edges move, so its depth changes by that edge's shift.", "The defect's levels aren't settled, since at a charge of −1 a run didn't finish or didn't settle.", "The study goes on without counting those runs of the defect, so none of the numbers below is settled. That leaves no calculated state at a charge of −1, though one there may be stable. It may lie far lower, so any formation energy below may be far too high, and any charge beyond those that were calculated is a guess. As the Fermi level rises through the gap, the defect's charge goes from +1 to 0. (+1/0) lies 4.03 eV above the valence-band top and 1.12 eV below the conduction-band bottom. A missing state could only deepen the donor level.", "At a charge of +1, it has 4 O at 1.90 Å, where Ti had 4 O at 1.85 Å. At a charge of 0, with one unpaired electron and 89% of the atoms' spin on one Nb, it has 4 O at 1.99 Å, where Ti had 4 O at 1.85 Å.", "Formation energy, not settled: −0.38 eV with the Fermi level in mid-gap (−2.96 eV at the valence-band top and 1.08 eV at the conduction-band bottom), under the conditions of growth that favour the defect most, with chemical potentials, counted from the elements at 0 K, of −2.40 eV for Nb and −3.81 eV for Ti, in equilibrium with solid HfO₂ from the Materials Project and solid Ti₁₅NbO₃₂ from the Materials Project. Where the energy is below zero, the defect would form until it had moved the Fermi level. These energies put the crystal 35 meV per atom above its competing phases of other formulas, so it is taken as level with them, which narrows the chemical potentials' range or fixes them.", "At a charge of 0 the defect can capture a hole from the valence-band top, which frees 4.03 eV. Its luminescence isn't settled, since its levels aren't, so these numbers are only for information. The atoms then move, by 1.9 amu^½ Å in mass-weighted distance, and give 0.94 eV to phonons, so the emission peaks at 3.09 eV. Of that relaxation, 0.40 eV is the correction for the cell's size, mostly for the ions' polarisation beyond it. The motion and its forces are only those within the cell. By the forces that set off that motion, the phonons' mean energy is 78 meV, and so the Huang–Rhys factor is 12. That makes the band 0.64 eV wide at half its height in the cold, and 0.67 eV at 300 K. The two states' parabolas cross 2.5 eV up, which is the classical barrier to capture without light. Any error in HSE06's gap passes into these energies."]}, "run_times": {"this_property": ["Our DFT code, HSE06 single point with band energies (12 atoms, 75 k-points, bands at 5 k-points): 58 s on 16 vCPUs (AMD EPYC).", "Our DFT code, r²SCAN single point with band energies (12 atoms, 147 k-points, bands at 4 k-points): 11 s on 4 vCPUs (AMD EPYC).", "Our DFT code, r²SCAN DFPT Γ-point phonons, permittivity and Born charges with their ground state (12 atoms, 75 k-points, 75-point k-mesh for the density and further k-points of its own for the field's response): 20 s on 16 vCPUs (AMD EPYC).", "Our DFT code, r²SCAN DFPT Γ-point phonons with their ground state (12 atoms, 288 k-points): 49 s on 16 vCPUs (AMD EPYC).", "pydefect, finite-size charge corrections, 8 runs: 2 s each on 4 vCPUs, summing to 16 s.", "Its runs, timed or not, include those on the perfect crystal, and any on an element, but not those behind its hull of competing phases."]}}